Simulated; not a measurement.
{"formula": "BaPt6Al12", "space_group": "R-3m", "property": "orbital make-up of the electronic states", "method": {"name": "r²SCAN, with Löwdin's projections of the states", "program": "our DFT code", "known_error": "In our tests on 61 crystals, our DFT code and VASP agreed within 0.05 eV on a centre and 1 point on a share nine times in ten, but another choice of orbitals often changes a share by 10 to 60% of itself, and typically moves a centre by 0.1 eV, or by 0.3 for an early metal's d and 0.7 for a metal's p."}, "notes": ["Our DFT code projects the states on free atoms' orbitals, made orthogonal by Löwdin's method, and our own script averages over energy, so counts and shares are approximate.", "A shell's centre is the mean energy of the middle 80% of its filled states, over all its element's atoms, and its marks are the means around their 10% and 90% points. Its count includes its share of the bonds, so a formally empty shell has one too.", "Energies are from the Fermi level, and states are counted down to −12 eV, or −17 for Ba 5p and Al 3p. A shell may have gaps between its marks, so its centre is a mean and needn't be a level. Weight in a distant band can pull a mark far out, and the centre too.", "Densities of states are of both spins, and are converged to about 5%, except beside narrow peaks and in dips. Those at the Fermi level are averaged over about 0.1 eV, so beside a steep edge they take in its tail.", "The rest of the states lies in shells that aren't named, such as most elements' outer s, or in no orbital, as between the atoms. Most metals' empty p shells aren't projected on, so their neighbours' counts and shares take in part of that weight.", "The empty d shell of Ba is projected on for the shares, and not for the counts.", "The d shell of Ba is wide enough to take in part of the neighbours' states, so its weight at the Fermi level can be too high.", "These states are calculated without spin–orbit coupling, which would split Ba 5p and Pt 5d."], "structure": {"cell": {"a": 11.489, "c": 8.677}, "sites": [["Ba", "3a", 0, 0, 0], ["Pt", "18h", 0.1417, 0.8583, 0.5875], ["Al", "18g", 0.3818, 0, 0.5], ["Al", "18h", 0.0877, 0.9123, 0.325]], "relaxed_in": "r²SCAN", "starting_structure": "a calculated one from the Alexandria database"}, "values": {"filled_shells": {"Ba 5p": {"electrons_per_atom": 5.9, "centre_eV": -14.17, "lower_mark_eV": -14.4, "upper_mark_eV": -12.9}, "Pt 5d": {"electrons_per_atom": 9.0, "centre_eV": -4.84, "lower_mark_eV": -6.6, "upper_mark_eV": -3.1}, "Al 3p": {"electrons_per_atom": 2.2, "centre_eV": -4.37, "lower_mark_eV": -8.7, "upper_mark_eV": -1.1}}, "states_at_the_fermi_level_per_eV_per_atom": 0.18, "mean_states_per_eV_per_atom_in_ranges_from_the_fermi_level": {"−1.5 to 0 eV": 0.22, "−0.3 to 0 eV": 0.17, "0 to 0.3 eV": 0.2, "0 to 1.5 eV": 0.32}, "shares_at_the_fermi_level_percent": {"Al 3p": 52, "Pt 5d": 16, "Ba 5d": 7, "the rest": 25}, "states_at_the_fermi_level_per_eV_per_atom_of_its_element": {"Ba 5d": 0.24, "Pt 5d": 0.089, "Al 3p": 0.15}}, "ground_state": {"method": "r²SCAN", "program": "our DFT code", "energy_above_hull_meV_per_atom": 59, "magnetic_order": "none"}, "notes_on_the_results": {"notes": ["Within 1.5 eV of the Fermi level the density of states, per eV and atom and averaged over about 0.1 eV, is highest (0.41) at +0.40 eV. Within 1.5 eV of the Fermi level it is lowest (0.16) at −0.25 eV."]}, "run_times": {"this_property": ["Our DFT code, r²SCAN single point with density of states, 2 runs (19 atoms, 6×6×6 k-mesh, 10×10×10 k-mesh for the density of states): 18 to 30 s each on 16 vCPUs (AMD EPYC).", "Of these, the runs added for the analysis of the shells (methods run: r²SCAN) used 4.8 vCPU-minutes.", "Of these, the runs added for the analysis of the Fermi level (methods run: r²SCAN) used 8.0 vCPU-minutes.", "A calculation may also rest on runs that weren't added for it."]}}